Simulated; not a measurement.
{"formula": "AgHg2PO4", "space_group": "Pbam", "property": "orbital make-up of the electronic states", "method": {"name": "r²SCAN, with Löwdin's projections of the states", "program": "our DFT code", "known_error": "In our tests on 61 crystals, our DFT code and VASP agreed within 0.05 eV on a centre and 1 point on a share nine times in ten, but another choice of orbitals often changes a share by 10 to 60% of itself, and typically moves a centre by 0.1 eV, or by 0.3 for an early metal's d and 0.7 for a metal's p."}, "notes": ["Our DFT code projects the states on free atoms' orbitals, made orthogonal by Löwdin's method, and our own script averages over energy, so counts and shares are approximate.", "A shell's centre is the mean energy of the middle 80% of its filled states, over all its element's atoms, and its marks are the means around their 10% and 90% points. Its count includes its share of the bonds, so a formally empty shell has one too.", "What a shell has below the lowest energy that is counted, as in the 2s bands of N, O and F, is left out, so its count can be short.", "Energies are from the valence-band top, and states are counted down to −12 eV, or −17 for Hg 5d. A shell may have gaps between its marks, so its centre is a mean and needn't be a level. Weight in a distant band can pull a mark far out, and the centre too.", "The shares of the highest filled and the lowest empty state are means over any states that are degenerate with them. Those within 0.3 eV can differ, since a flatter band nearby can outweigh that state.", "These states are calculated without spin–orbit coupling, which would split Hg 5d.", "The remaining notes are on the crystal's structure and ground state.", "r²SCAN puts Cu's and Ag's filled d levels too high, so such a compound's gap is typically 0.8 to 1.5 eV too narrow, and can close."], "caution": "Some of these results are doubtful; see the notes after them.", "values": {"filled_shells": {"Ag 4d": {"electrons_per_atom": 9.9, "centre_eV": -2.76, "lower_mark_eV": -4.4, "upper_mark_eV": -1.4}, "Hg 5d": {"electrons_per_atom": 9.9, "centre_eV": -5.83, "lower_mark_eV": -7.1, "upper_mark_eV": -3.8}, "P 3p": {"electrons_per_atom": 1.0, "centre_eV": -5.48, "lower_mark_eV": -7.2, "upper_mark_eV": -2.8}, "O 2p": {"electrons_per_atom": 5.1, "centre_eV": -3.42, "lower_mark_eV": -7.2, "upper_mark_eV": -0.9}}, "shares_within_0.3_eV_of_the_valence_band_top_percent": {"O 2p": 42, "Ag 4d": 12, "Hg 5d": 2, "the rest": 43}, "shares_within_0.3_eV_of_the_conduction_band_bottom_percent": {"O 2p": 7, "Hg 5d": 3, "Ag 4d": 3, "the rest": 86}, "shares_of_the_highest_filled_state_percent": {"O 2p": 43, "Ag 4d": 11, "Hg 5d": 1, "the rest": 45}, "shares_of_the_lowest_empty_state_percent": {"O 2p": 4, "Hg 5d": 4, "Ag 4d": 3, "the rest": 88}}, "structure": {"cell": {"a": 8.658, "b": 9.295, "c": 6.216}, "sites": [["Ag", "4g", 0.0292, 0.1492, 0], ["Hg", "8i", 0.247, 0.9687, 0.2119], ["P", "4h", 0.0429, 0.7147, 0.5], ["O", "4h", 0.119, 0.8653, 0.5], ["O", "4h", 0.1692, 0.595, 0.5], ["O", "8i", 0.0513, 0.301, 0.2912]], "relaxed_in": "r²SCAN", "starting_structure": "a measured one from the Crystallography Open Database"}, "ground_state": {"method": "r²SCAN", "program": "our DFT code", "energy_above_hull_meV_per_atom": 0, "magnetic_order": "none"}, "notes_on_the_results": {"notes": ["The rest of the states lies in shells that aren't named, such as most elements' outer s, or in no orbital, as between the atoms. At the valence-band top and conduction-band bottom it is so large that the named shells are a poor description. Most metals' empty p shells aren't projected on, so their neighbours' counts and shares take in part of that weight."]}, "run_times": {"this_property": ["Our DFT code, r²SCAN single point with density of states (32 atoms, 36 k-points, 378-point k-mesh for the density of states): 54 s on 16 vCPUs (AMD EPYC)."]}}